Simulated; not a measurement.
{"formula": "TaHSe2", "space_group": "R3m", "property": "refractive index and optical absorption", "method": {"name": "r²SCAN+rVV10 by independent particles, moved to HSE06's gap, without excitons, local fields, phonons or spin–orbit coupling", "program": "dft", "known_error": "In our tests on 54 crystals with direct gaps over 1.2 eV, it missed the refractive index measured below the gap by 3% on average, while Abbe numbers were about a quarter too high, and absorption near the edge was often only half the measured."}, "notes": ["Local fields would lower the index and the absorption most for light polarised perpendicular to its layers. In our tests on four layered semiconductors, that index less the one within the layers was 0.2 to 0.6 too high, so a large birefringence may be half the real one, and a small one many times too small or of the wrong sign.", "The onsets share the error of HSE06's gap. In our tests on 150 semiconductors to which it gave 1 to 4 eV, HSE06 missed the measured gap by 0.3 eV on average, and was up to about 1 eV too narrow in ionic ones.", "Coordinates of k are in the reciprocal axes of the conventional cell.", "The remaining notes are on the crystal's structure and ground state.", "The gap in r²SCAN+rVV10 is typically 20 to 30% too narrow, by our tests.", "With spin–orbit coupling a gap in r²SCAN+rVV10 is usually too narrow, so it needn't be nearer the real one than the gap without."], "caution": "Some of these results are doubtful; see the notes after them.", "values": {"refractive_index_at_long_wavelengths": 3.15, "electronic_permittivity": 9.95, "refractive_index_at_589_nm": 3.48, "refractive_index_at_589_nm_by_polarisation": {"across c": 3.61, "along c": 3.21}, "birefringence_at_long_wavelengths": 0.28, "birefringence_at_589_nm": 0.395, "abbe_number": null, "onset_of_direct_absorption_at_1_per_μm_eV": 2.71, "onset_above_band_gap_eV": 0.41, "onset_of_direct_absorption_at_10_per_μm_eV": 3.09, "direct_absorption_at_589_nm_per_μm": 0, "efficiency_of_an_ideal_solar_cell_0.5_μm_thick_by_direct_absorption_percent": 7.1}, "structure": {"cell": {"a": 3.421, "c": 20.108}, "sites": [["Ta", "3a", 0, 0, 0], ["H", "3a", 0, 0, 0.3331], ["Se", "3a", 0, 0, 0.5798], ["Se", "3a", 0, 0, 0.7534]], "relaxed_in": "r²SCAN+rVV10", "starting_structure": "a calculated one from the Alexandria database"}, "ground_state": {"method": "r²SCAN+rVV10", "program": "dft", "energy_above_hull_meV_per_atom": 0, "magnetic_order": "none"}, "notes_on_the_results": {"notes": ["Every transition is moved up by 0.34 eV, which makes the least direct gap 2.63 eV, as in HSE06. The band gap in HSE06 is 2.30 eV, and without phonons nothing is absorbed between the two.", "The transition across r²SCAN+rVV10's least direct gap, at the zone-boundary point k = (0, 0, 1.5), is forbidden or nearly so: its Kane energy 2|p|²/m is under 0.01 eV. The first transition at that point whose mean Kane energy is 1 eV or more lies 0.90 eV higher.", "Some polarisation reaches 1 per μm at 2.68 eV, and at 2.98 eV all of them do, a spread of 0.30 eV. By axis, it is first reached at 2.68 eV across c and 2.98 eV along c.", "Up to 10 eV, the mean ε₂, smoothed by 0.1 eV, has peaks of 19 at 4.2 eV, 15 at 5.4 eV and 14 at 6.0 eV.", "The mean index rises by 0.3335 from 656 to 486 nm, for an Abbe number of 7.4, which doesn't count, since the crystal absorbs at or near those wavelengths.", "Sunlight (AM1.5G) offers 8.9 mA/cm² above the band gap of 2.30 eV, of which a film 500 nm thick on a mirror, with no reflection at its front, absorbs 3.9 by direct transitions. With only the radiative loss of a perfect absorber with that gap, a film's efficiency would be 7.1%. With so indirect a gap a real film also absorbs with a phonon's help, as silicon does, and could be far more efficient.", "Spin–orbit coupling, which is left out, narrows the least direct gap by 0.09 eV, and may move the onsets by as much."]}, "run_times": {"this_property": ["HSE06 single point with band energies (4 atoms, 196 k-points, bands at 4 k-points): 9 s on 16 vCPUs (AMD EPYC).", "r²SCAN+rVV10 single point with independent-particle optics (4 atoms, 256 k-points, 43 bands, k·p interpolation between the k-points): 17 s on 4 vCPUs (Intel Xeon).", "r²SCAN+rVV10 single point with independent-particle optics (4 atoms, 256 k-points, 1 k-point for the optics, 12 empty bands): 12 s on 4 vCPUs (Intel Xeon).", "Together these used 4.3 vCPU-minutes."]}}